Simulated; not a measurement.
{"formula": "SrAu2Se2", "space_group": "I4_1/amd", "property": "relaxed structure and formation energy", "method": {"name": "r²SCAN+rVV10", "program": "our DFT code", "known_error": "On compounds with a large volume per atom in our tests, it missed measured formation enthalpies by 0.06 eV per atom and volumes by 1.7% on average. Its competing phases and elements may have used any of our builds. Put on one zero, their energies agreed within 0.13 meV per atom in nine of ten, but about one magnetic run in fifty ended in another state."}, "notes": ["A learned potential took the relaxation's first steps, and DFT finished it. No distortion of lower symmetry was looked for, except any that an order of spins or orbitals brings, so the crystal may be unstable against one.", "The values with spin–orbit coupling rest on a further run, with no atom moved. All the others leave it out. In our tests on six compounds, our DFT code and VASP differed by 0.01 eV per atom on average in the coupling's effect on the formation energy.", "The hull is built from a list of measured and predicted phases of these elements, in the same method. Most of those were relaxed by a learned potential and then loosely by DFT, which in a few left the potential's cell as it was.", "In our tests the cohesive energies of 22 transition metals missed by 0.4 eV per atom on average, and a compound carries its elements' errors in proportion.", "The formation energy is relative to fcc Sr (ferromagnetic in r²SCAN+rVV10, unlike the real metal; the moments lower that metal by about 8 meV per Sr atom), fcc Au and trigonal Se.", "Our list of phases has no other structure of this formula, so none was compared.", "The gap in r²SCAN+rVV10 is typically 20 to 30% too narrow, by our tests.", "With spin–orbit coupling a gap in r²SCAN+rVV10 is usually too narrow, so it needn't be nearer the real one than the gap without."], "values": {"formation_energy_eV_per_atom": -0.927, "energy_above_hull_meV_per_atom": 64, "cohesive_energy_eV_per_atom": 3.92, "band_gap_eV": 1.69, "gap_is_direct": false, "least_direct_gap_eV": 1.89, "density_g_per_cm3": 8.13, "volume_Å3_per_atom": 26.11, "magnetic_order": "none", "formation_energy_with_spin_orbit_eV_per_atom": -0.905, "band_gap_with_spin_orbit_eV": 1.48, "least_direct_gap_with_spin_orbit_eV": 1.75, "dimensions_of_bonding": 3, "is_polar": false, "nearest_neighbours_Å": {"Au–Se": 2.43, "Sr–Se": 3.12}, "neighbours": {"Sr": "6 Se (2 at 3.12 and 4 at 3.14 Å) [SrSe₆ octahedron, angles 86 to 94°]", "Au": "2 Se at 2.43 Å (180° apart) and 2 Au at 3.14 Å", "Se": "2 Au at 2.43 Å (80° apart) and 3 Sr (1 at 3.12 and 2 at 3.14 Å)"}, "shortest_distances_of_other_pairs_Å": {"Sr–Au": 3.88}, "lowest_mixture_of_other_formulas": [{"formula": "AuSe", "space_group": "C2/m", "share_of_atoms": 0.4, "formation_energy_eV_per_atom": -0.088, "structure_is_from": "the Materials Project"}, {"formula": "SrSe", "space_group": "Fm-3m", "share_of_atoms": 0.4, "formation_energy_eV_per_atom": -2.388, "structure_is_from": "the Materials Project"}, {"formula": "Au", "share_of_atoms": 0.2}], "energy_above_that_mixture_meV_per_atom": 64}, "structure": {"origin_choice": 2, "cell": {"a": 6.272, "c": 13.273}, "sites": [["Sr", "4a", 0, 0.75, 0.125], ["Au", "8d", 0, 0, 0.5], ["Se", "8e", 0, 0.25, 0.1098]], "relaxed_in": "r²SCAN+rVV10", "before_relaxation": {"source": "a calculated one, made by putting other elements into a structure from the Materials Project or the Crystallography Open Database and relaxing it with the learned potential PET-OMat", "space_group": "I4_1/amd", "origin_choice": 2, "cell": {"a": 6.412, "c": 13.442}, "sites": [["Sr", "4a", 0, 0.75, 0.125], ["Au", "8d", 0, 0, 0.5], ["Se", "8e", 0, 0.25, 0.1121]]}}, "notes_on_the_results": {"notes": ["Through its 6 Se, Sr shares edges with 4 Sr, and corners with 4 Sr (Sr–Se–Sr 173°). That count leaves out Au.", "No moments survive from a start with parallel spins.", "The band gap is indirect, from Γ to the zone-boundary point k = (0, 0, 1). The least direct gap lies at the zone-boundary point k = (0, 0, 1). Here k is in the reciprocal axes of the conventional cell."]}, "run_times": {"relaxation_and_ground_state": ["The learned potential PET-MAD, first guess at the structure, which DFT may not use (10 atoms): 8 s on 4 vCPUs (AMD EPYC).", "Our DFT code, r²SCAN+rVV10 single point, 3 runs (10 atoms): from 8 s (32 k-points) to 14 s (32 k-points, spin-polarised) on 4 vCPUs (AMD EPYC), summing to 34 s.", "Our DFT code, r²SCAN+rVV10 relaxation (10 atoms, 32 k-points, 6 steps): 19 s on 4 vCPUs (AMD EPYC).", "Our DFT code, r²SCAN+rVV10 single point with band energies, 2 runs (10 atoms, 32 k-points): 10 s (bands at 6 k-points) and 17 s (bands at 40 k-points) on 4 vCPUs (AMD EPYC).", "Our DFT code, r²SCAN+rVV10+SOC single point with band energies, 2 runs (10 atoms, 32 k-points): 11 s (bands at 8 k-points) and 11 s (with a search for the band edges over many further k-points) on 16 vCPUs (AMD EPYC).", "Together these used 12 vCPU-minutes."]}}